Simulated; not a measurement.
{"material": "HfO2 with Be on 3.12% of the cation sites and compensating vacancies on 1.56% of the O sites, as a (111) film at 0% biaxial strain", "series": ["HfO2 with 1 X on cation sites and 1 anion vacancy, in a cell of 32 formula units, as a (111) film at 0% strain: the element X changes", "Fluorite oxides with 1 Be on cation sites and 1 anion vacancy, in a cell of 32 formula units, as a (111) film at 0% strain: the host changes", "HfO2 with 1 Be on cation sites and 1 anion vacancy, in a cell of 32 formula units, as a (111) film: the strain changes"], "method": "Plane-wave PAW DFT in our DFT code, with static nuclei, in a neutral periodic cell of 32 formula units, Hf31BeO63. Structures were searched with the learned potential PET-MAD, which also proposed the steps, and relaxed on r²SCAN+rVV10's forces at the k-point (¼, ¼, ¼). Values in r²SCAN, PBEsol and LDA are each relaxed again in that functional, on its own lattice, and HSE06's are single points on the r²SCAN+rVV10 structures. Energies, gaps and charges are taken on four k-points that include Γ, after a search for lower electronic states, which also tries spin in the main method, and in the others if the gap is narrow. A gap is between the last filled and the first empty level there, a defect's included. The smooth cutoff is centred at 570 eV, or 510 eV in HSE06. The film is a bulk cell with no surfaces, whose plane is held at this strain from the same composition's stress-free polar phase (positive is tensile). It can stretch and shear out of that plane. The polar phase's long axis is a, its polar and spacer layers alternate along b, and its polar axis is c. Space groups are those of the pure oxides. The starting state was tested for a plateau by relaxing its atoms further, towards 0.001 eV/Å, and then its cell if they moved, and any fall of over 0.5 meV per formula unit was kept. The reversed states and any minimum on a route weren't tested so. The cations are in one fixed quasi-random arrangement. Coordinations are Hoppe's effective ones, with their weighted bond lengths. The dopants' and vacancies' sites aren't searched again in the reversed state, so it can differ in energy. Uniform reversal is a climbing elastic band on which the rows of anions along c are held in step, as is the ions' net shift along a and b. The atoms are otherwise free. A barrier is its top over the starting state. That top wasn't tested for a second unstable direction, so a lower way may lie beside it. The polarisation is half the charge that a reversal moves along c, by Berry phases. Those phases, and the images' and the reversed state's energies, are at (¼, ¼, ¼). The steepest slope is the field along c at which the band's own path would run downhill throughout. Nothing is relaxed in a field, so it only estimates the intrinsic coercive field. Real films switch by nuclei and moving walls, at lower fields. The free path holds no atoms, and its barrier depends on the cell's size. It was searched with PET-MAD, on which its way between the saddles rests. The other methods have only the saddle that is highest in the main one.", "known_errors": ["The checks against measurements give mean differences, for r²SCAN+rVV10 unless another method is named. Our marks were set beforehand. A value's is in brackets, and changes between compositions or stresses have to be within 50% of their size, with 80% going the right way.", "The polarisation by the tetragonal route, against spontaneous ones inferred from Y-doped HfO2 films: 12% off on 3 values (mark 20%). This met our marks.", "That polarisation, against √3 times the remanent one of (111) HfO2 films with Ce, Y or Zr: 2.1 times as large on 5 values (mark 20%); the changes are 46% off; 2 of 2 go the right way. This missed our marks. A remanent value counts only the part of a film that is polar and switches.", "The steepest slope of a uniform reversal's energy against its polarisation, on the route where it's least, against the coercive fields along c of (111) HfO2 films with Ce, Y or Zr: 7.7 times as large on 5 values (mark 50%). This missed our marks. Films switch by nuclei and moving walls.", "Barriers have no measured values. Other dopants weren't checked, nor the effects of vacancies or strain.", "VASP's r²SCAN+rVV10 differs by 4% on 22 barriers (of 74 meV per formula unit on average).", "In undoped crystals, on 24 barriers (of 106 meV per formula unit on average), the differences from the RPA are 5% for r²SCAN+rVV10, 7% for r²SCAN, 5% for PBEsol, 9% for LDA and 12% for HSE06.", "The free path is searched twice, the second time harder, and the lower sound one is kept. ", "Our DFT code warns that the Berry phases' mesh is coarse, but 2×2×4 k-points changed 15 polarisations by 0.3% at most.", "Another quasi-random arrangement of the dopants changed 48 uniform barriers by 11% on average, and 37 meV per formula unit at most."], "starting_state": {"r²SCAN+rVV10": {"a_b_c_A": [5.238, 5.03, 5.025], "angles_deg": [90.1, 90.0, 90.0], "volume_per_cation_site_A3": 33.09, "by_element": {"Be": {"coordination": 3.0, "bond_A": 1.565, "bader_charge_e": 1.76}, "Hf": {"coordination": 6.7, "bond_A": 2.125, "bader_charge_e": 2.73}, "O": {"coordination": 3.3, "bond_A": 2.1, "bader_charge_e": -1.37}}, "mean_anion_shifts_from_fluorite_A": {"tetragonal_along_a": 0.355, "polar_along_c": 0.268, "antipolar_along_c": 0.286}, "mean_stress_in_the_plane_GPa": -0.3}, "gap_eV": {"r²SCAN+rVV10": 4.21, "HSE06": 5.4}}, "uniform_reversal": {"by the tetragonal structure": {"motion": "The threefold oxygens go back through their fluorite sites, and the same layers end polar.", "barrier_meV_per_formula_unit": {"r²SCAN+rVV10": 59.2, "r²SCAN": 56.9, "PBEsol": 53.3, "LDA": 52.2, "HSE06": 54.9}, "polarisation_uC_per_cm2": {"r²SCAN+rVV10": 50.3, "r²SCAN": 48.2, "PBEsol": 50.6, "LDA": 53.2}, "steepest_slope_as_a_field_there_and_back_MV_per_cm": {"r²SCAN+rVV10": [16.1, 13.6], "r²SCAN": [15.2, 13.5], "PBEsol": [14.5, 12.9], "LDA": [14.8, 12.8]}, "reversed_state's_energy_meV_per_formula_unit": {"r²SCAN+rVV10": 6.2, "r²SCAN": 6.0, "PBEsol": 4.4, "LDA": 4.4}, "r²SCAN+rVV10": {"tetragonal_minimum": "a distorted one, in which only 44% of the Hf and Zr that could have eight bonds keep them", "polarisation_normal_to_the_film_uC_per_cm2": 29.4, "anions'_mean_travel_against_the_cations_A": 0.541, "effective_charge_of_an_anion_over_that_travel_e": -1.95, "images": {"charge_switched_uC_per_cm2": [0.0, 7.4, 16.4, 26.7, 35.9, 46.8, 55.9, 63.5, 73.7, 82.6, 90.3, 98.0, 100.7], "energy_meV_per_formula_unit": [0.0, 14.2, 43.3, 59.2, 51.2, 39.0, 32.5, 43.7, 54.7, 45.7, 25.1, 17.3, 6.2], "largest_force_left_eV_per_A": 0.06}}, "top": {"r²SCAN+rVV10": {"a_b_c_A": [5.198, 5.053, 5.043], "angles_deg": [89.7, 90.3, 90.2], "volume_per_cation_site_A3": 33.1, "by_element": {"Be": {"coordination": 3.0, "bond_A": 1.596, "bader_charge_e": 1.76}, "Hf": {"coordination": 6.3, "bond_A": 2.116, "bader_charge_e": 2.73}, "O": {"coordination": 3.1, "bond_A": 2.095, "bader_charge_e": -1.37}}, "mean_anion_shifts_from_fluorite_A": {"tetragonal_along_a": 0.312, "polar_along_c": 0.121, "antipolar_along_c": 0.117}, "mean_stress_in_the_plane_GPa": -1.8}, "gap_eV": {"r²SCAN+rVV10": 4.82, "HSE06": 6.03}}}, "with the layers changing roles": {"motion": "The spacer layers turn polar as the polar ones turn into spacers. Halfway is the Pbcn structure, or the tetragonal one where the antipolar shift vanishes.", "barrier_meV_per_formula_unit": {"r²SCAN+rVV10": 93.7, "r²SCAN": 73.6, "PBEsol": 87.1, "HSE06": 63.5}, "HSE06_along_the_band": {"about": "The r²SCAN+rVV10 top is image 6, where the start is 0. HSE06 was run on each inner image whose r²SCAN+rVV10 energy over the start is positive and exceeds 80% of HSE06's at that top, and its highest counts as its top. Its own path wasn't relaxed.", "energy_by_image_meV_per_formula_unit": {"3": 42.2, "4": 52.8, "5": 60.2, "6": 63.5, "7": 58.3, "8": 49.3, "9": 34.1}}, "another_way": "In r²SCAN+rVV10 this band keeps an antipolar shift halfway, as the Pbcn structure does. A second band to the same state, begun by the tetragonal structure, has a barrier of 64.7 meV per formula unit. So this route's other values aren't for the lowest way to that state.", "polarisation_uC_per_cm2": {"r²SCAN+rVV10": 47.8, "r²SCAN": 45.8, "PBEsol": 48.0, "LDA": 50.5}, "steepest_slope_as_a_field_there_and_back_MV_per_cm": {"r²SCAN+rVV10": [16.7, 16.5], "r²SCAN": [14.0, 14.1], "PBEsol": [15.6, 15.4]}, "reversed_state's_energy_meV_per_formula_unit": {"r²SCAN+rVV10": -2.0, "r²SCAN": -2.3, "PBEsol": -3.5, "LDA": -4.3}, "no_field": "In LDA the band takes another way, or is too irregular for one.", "antipolar_shift_near_halfway_A": {"r²SCAN+rVV10": 0.25, "r²SCAN": 0.29, "PBEsol": 0.25, "LDA": 0.01}, "r²SCAN+rVV10": {"polarisation_normal_to_the_film_uC_per_cm2": 28.0, "anions'_mean_travel_against_the_cations_A": 0.504, "effective_charge_of_an_anion_over_that_travel_e": -1.99, "images": {"charge_switched_uC_per_cm2": [0.0, 6.7, 15.2, 25.7, 36.2, 44.5, 53.8, 55.8, 66.2, 74.9, 82.6, 88.9, 95.6], "energy_meV_per_formula_unit": [0.0, 12.6, 40.9, 63.1, 80.0, 90.8, 94.0, 87.6, 73.1, 51.7, 26.3, 7.2, -2.0], "largest_force_left_eV_per_A": 0.07}}, "top": {"r²SCAN+rVV10": {"a_b_c_A": [5.413, 4.983, 5.127], "angles_deg": [89.5, 87.0, 88.5], "volume_per_cation_site_A3": 34.51, "by_element": {"Be": {"coordination": 3.0, "bond_A": 1.585, "bader_charge_e": 1.76}, "Hf": {"coordination": 5.8, "bond_A": 2.087, "bader_charge_e": 2.73}, "O": {"coordination": 2.9, "bond_A": 2.068, "bader_charge_e": -1.37}}, "mean_anion_shifts_from_fluorite_A": {"tetragonal_along_a": 0.428, "polar_along_c": -0.019, "antipolar_along_c": 0.254}, "mean_stress_in_the_plane_GPa": -1.6}, "gap_eV": {"r²SCAN+rVV10": 4.5, "HSE06": 5.73}}}, "across the cation planes": {"motion": "The threefold oxygens go on through a plane of cations, by the Pbcm structure. That moves charge the opposite way to the other two routes.", "barrier_meV_per_formula_unit": {"r²SCAN+rVV10": 175.5, "r²SCAN": 190.2, "PBEsol": 172.4, "LDA": 166.6, "HSE06": 203.1}, "polarisation_uC_per_cm2": {"r²SCAN+rVV10": 70.2, "r²SCAN": 71.5, "PBEsol": 70.1, "LDA": 69.7}, "steepest_slope_as_a_field_there_and_back_MV_per_cm": {"r²SCAN+rVV10": [25.8, 18.1], "r²SCAN": [26.3, 19.0], "PBEsol": [25.6, 18.5], "LDA": [26.7, 18.8]}, "reversed_state's_energy_meV_per_formula_unit": {"r²SCAN+rVV10": 14.2, "r²SCAN": 15.8, "PBEsol": 13.0, "LDA": 11.8}, "r²SCAN+rVV10": {"polarisation_normal_to_the_film_uC_per_cm2": 41.1, "anions'_mean_travel_against_the_cations_A": 0.723, "effective_charge_of_an_anion_over_that_travel_e": -2.04, "images": {"charge_switched_uC_per_cm2": [0.0, 7.1, 15.4, 28.9, 47.8, 70.2, 89.6, 107.2, 121.9, 133.1, 140.4], "energy_meV_per_formula_unit": [0.0, 15.1, 57.6, 101.9, 152.9, 175.2, 159.5, 115.2, 62.4, 25.5, 14.2], "largest_force_left_eV_per_A": 0.05}}, "top": {"r²SCAN+rVV10": {"a_b_c_A": [5.262, 4.984, 4.958], "angles_deg": [91.4, 90.5, 90.2], "volume_per_cation_site_A3": 32.5, "by_element": {"Be": {"coordination": 2.9, "bond_A": 1.572, "bader_charge_e": 1.76}, "Hf": {"coordination": 6.2, "bond_A": 2.12, "bader_charge_e": 2.71}, "O": {"coordination": 3.1, "bond_A": 2.089, "bader_charge_e": -1.36}}, "mean_anion_shifts_from_fluorite_A": {"tetragonal_along_a": 0.383, "polar_along_c": 0.631, "antipolar_along_c": 0.62}, "mean_stress_in_the_plane_GPa": 2.6}, "gap_eV": {"r²SCAN+rVV10": 3.75, "HSE06": 4.91}}}}, "easiest_uniform_route": {"r²SCAN+rVV10": "by the tetragonal structure", "r²SCAN": "by the tetragonal structure", "PBEsol": "by the tetragonal structure", "HSE06": "by the tetragonal structure", "note": "r²SCAN+rVV10 counts the second band with the layers changing roles. The other methods have only the first bands."}, "lowest_free_path_found": {"search": "PET-MAD relaxed 14 paths, towards 3 reversed states. The one that was kept, by its r²SCAN+rVV10 top, began as the route by the tetragonal structure, taken as a moving front. It has 3 high summits in PET-MAD, of which r²SCAN+rVV10 refined 2. No path began from the second, lower band with the layers changing roles, which might have led to a lower one.", "barrier_meV_per_formula_unit": {"r²SCAN+rVV10": 48.2, "r²SCAN": 45.9, "PBEsol": 42.1, "LDA": 40.8, "HSE06": 45.1}, "r²SCAN+rVV10": {"barrier_eV_per_cell": 1.54, "barrier_over_the_lowest_uniform_one": 0.81, "rows_of_oxygen_at_the_top": {"under a fifth of the way": 3, "on their way": 5, "over four fifths of the way": 0}}, "top": {"r²SCAN+rVV10": {"a_b_c_A": [5.197, 5.039, 5.046], "angles_deg": [89.8, 90.3, 90.3], "volume_per_cation_site_A3": 33.04, "by_element": {"Be": {"coordination": 3.9, "bond_A": 1.674, "bader_charge_e": 1.77}, "Hf": {"coordination": 6.4, "bond_A": 2.116, "bader_charge_e": 2.73}, "O": {"coordination": 3.2, "bond_A": 2.096, "bader_charge_e": -1.37}}, "mean_anion_shifts_from_fluorite_A": {"tetragonal_along_a": 0.313, "polar_along_c": 0.141, "antipolar_along_c": 0.121}, "mean_stress_in_the_plane_GPa": -2.0}, "gap_eV": {"r²SCAN+rVV10": 4.79, "HSE06": 6.0}}}, "changes": {"from": "HfO2 with Be on 3.12% of the cation sites and compensating vacancies on 1.56% of the O sites, stress-free", "the barrier to uniform reversal by the tetragonal structure, in meV per formula unit": {"r²SCAN+rVV10": 1.6, "r²SCAN": 0.8, "PBEsol": -0.1, "LDA": -4.5, "HSE06": 3.3, "methods_agree_on_the_sign": "no"}, "the barrier to uniform reversal with the layers changing roles, in meV per formula unit": {"r²SCAN+rVV10": 6.5, "r²SCAN": 14.4, "PBEsol": 5.1, "HSE06": 17.4, "methods_agree_on_the_sign": "yes among these, but there is no value in LDA"}, "the barrier to uniform reversal across the cation planes, in meV per formula unit": {"r²SCAN+rVV10": 6.7, "r²SCAN": 5.9, "PBEsol": 5.4, "LDA": 6.8, "HSE06": 1.7, "methods_agree_on_the_sign": "too close to tell"}, "the barrier on the lowest free path found, in meV per formula unit": {"r²SCAN+rVV10": -0.3, "r²SCAN": -0.1, "PBEsol": -0.7, "LDA": 0.4, "HSE06": 1.4, "methods_agree_on_the_sign": "too close to tell"}, "the polarisation that reverses by the tetragonal structure, in μC/cm²": {"r²SCAN+rVV10": -0.2, "r²SCAN": -0.2, "PBEsol": -0.1, "LDA": 0.0, "methods_agree_on_the_sign": "too close to tell"}, "the polarisation that reverses across the cation planes, in μC/cm²": {"r²SCAN+rVV10": -0.1, "r²SCAN": 0.0, "PBEsol": 0.0, "LDA": -0.2, "methods_agree_on_the_sign": "too close to tell"}}, "r²SCAN+rVV10_structure_at_the_top_by_the_tetragonal_structure": {"cell_A": [[10.395, 0.04, 0.019], [-0.068, 10.105, 0.019], [-0.068, 0.04, 10.085]], "fractional_positions": {"Be": "0.0512 0.9322 0.9937", "Hf": "0.0038 0.0069 0.5162; 0.0138 0.2664 0.2772; 0.9958 0.2322 0.7808; 0.0013 0.5001 0.0070; 0.9953 0.5035 0.5250; 0.0026 0.7584 0.2615; 0.9934 0.7527 0.7734; 0.2357 0.0043 0.2561; 0.2391 0.0052 0.7636; 0.2643 0.2376 0.0092; 0.2564 0.2404 0.5112; 0.2401 0.5064 0.2660; 0.2336 0.4977 0.7666; 0.2696 0.7402 0.0089; 0.2466 0.7446 0.5133; 0.5159 0.0021 0.0064; 0.5034 0.0110 0.5043; 0.4877 0.2633 0.2633; 0.4878 0.2562 0.7532; 0.5136 0.5076 0.0006; 0.5056 0.5167 0.4990; 0.4836 0.7554 0.2638; 0.4861 0.7483 0.7497; 0.7388 0.9920 0.2674; 0.7344 0.0169 0.7554; 0.7461 0.2577 0.9978; 0.7575 0.2506 0.4950; 0.7550 0.5000 0.2532; 0.7369 0.5150 0.7494; 0.7658 0.7552 0.0122; 0.7642 0.7509 0.5101", "O": "0.1543 0.1656 0.1624; 0.1091 0.1305 0.4023; 0.1406 0.1395 0.6484; 0.1087 0.1190 0.9014; 0.0845 0.4194 0.1715; 0.1486 0.3798 0.4092; 0.0724 0.3957 0.6765; 0.1563 0.3810 0.9196; 0.1609 0.6621 0.1599; 0.0999 0.6300 0.4022; 0.1404 0.6378 0.6515; 0.1087 0.6290 0.9007; 0.0797 0.9157 0.1486; 0.1514 0.8813 0.3947; 0.0843 0.8927 0.6574; 0.1676 0.8755 0.9034; 0.4136 0.1274 0.1311; 0.3560 0.1236 0.3809; 0.3901 0.1185 0.6325; 0.3586 0.1084 0.8857; 0.3373 0.3687 0.1604; 0.3993 0.3710 0.4106; 0.3226 0.3539 0.6661; 0.4100 0.3571 0.9097; 0.4062 0.6208 0.1356; 0.3528 0.6264 0.3875; 0.3871 0.6139 0.6324; 0.3585 0.6092 0.8857; 0.3397 0.8739 0.1483; 0.4010 0.8700 0.4043; 0.3296 0.8599 0.6572; 0.4224 0.8535 0.9079; 0.6855 0.1058 0.1145; 0.6056 0.1307 0.3703; 0.6396 0.1461 0.6227; 0.5995 0.1393 0.8775; 0.5982 0.3665 0.1311; 0.6487 0.3841 0.3870; 0.5746 0.4020 0.6473; 0.6534 0.3938 0.8857; 0.6625 0.6107 0.1158; 0.6069 0.6337 0.3677; 0.6367 0.6443 0.6233; 0.6055 0.6408 0.8742; 0.5917 0.8786 0.1564; 0.6522 0.8893 0.4175; 0.5766 0.9055 0.6653; 0.6759 0.9012 0.9123; 0.8633 0.1259 0.3597; 0.8899 0.1263 0.6280; 0.8466 0.1307 0.8784; 0.8503 0.3382 0.1568; 0.9027 0.3732 0.4041; 0.8250 0.3781 0.6380; 0.9030 0.3664 0.9036; 0.9082 0.6148 0.1420; 0.8520 0.6192 0.3885; 0.8910 0.6295 0.6398; 0.8551 0.6208 0.8854; 0.8357 0.8476 0.1793; 0.9070 0.8675 0.4171; 0.8335 0.8644 0.6732; 0.9321 0.8567 0.9347"}}, "notes_on_the_results": {"doubts": ["In LDA the band with the layers changing roles settled on another way than in r²SCAN+rVV10, so its top (55.6 meV per formula unit) isn't counted as this route's barrier."]}, "run_times": ["tighter r²SCAN+rVV10 relaxations of the phases in our DFT code, 6 runs (95 atoms): 69 to 641 s each on 8 vCPUs (AMD EPYC 9755, Intel Xeon).", "one route's r²SCAN+rVV10 relaxations and elastic bands in our DFT code, with starts and steps from PET-MAD, 5 runs (95 atoms): 778 to 2,331 s each on 8 vCPUs (AMD EPYC 9755, Intel Xeon Platinum 8488C).", "a search for paths with PET-MAD, and its r²SCAN+rVV10 saddles in our DFT code, 2 runs (95 atoms): 2,035 to 2,058 s each on 16 vCPUs (AMD EPYC 9755, Intel Xeon 6975P-C).", "r²SCAN+rVV10 single points in our DFT code, with a search for lower electronic states and Bader charges (95 atoms): 2,801 s on 8 vCPUs (AMD EPYC 9755).", "the phases, bands and saddle relaxed again in r²SCAN, in our DFT code, with steps from PET-MAD (95 atoms): 4,193 s on 8 vCPUs (AMD EPYC 9755).", "tighter r²SCAN relaxations of the phases in our DFT code (95 atoms): 585 s on 8 vCPUs (AMD EPYC 9755).", "r²SCAN single points in our DFT code, with a search for lower electronic states (95 atoms): 1,165 s on 8 vCPUs (AMD EPYC 9755).", "the phases, bands and saddle relaxed again in PBEsol, in our DFT code, with steps from PET-MAD (95 atoms): 1,995 s on 8 vCPUs (AMD EPYC 9755).", "tighter PBEsol relaxations of the phases in our DFT code (95 atoms): 436 s on 8 vCPUs (AMD EPYC 9755).", "PBEsol single points in our DFT code, with a search for lower electronic states (95 atoms): 263 s on 8 vCPUs (AMD EPYC 9755).", "the phases, bands and saddle relaxed again in LDA, in our DFT code, with steps from PET-MAD (95 atoms): 3,397 s on 8 vCPUs (AMD EPYC 9755).", "tighter LDA relaxations of the phases in our DFT code (95 atoms): 434 s on 8 vCPUs (AMD EPYC 9755).", "LDA single points in our DFT code, with a search for lower electronic states (95 atoms): 278 s on 8 vCPUs (AMD EPYC 9755).", "HSE06 single points in our DFT code, with a search for lower electronic states, 2 runs (95 atoms): 65 to 76 s each on one H100.", "r²SCAN+rVV10 single points in our DFT code, with a search for lower electronic states and Berry phases (95 atoms): 2,880 s on 8 vCPUs (AMD EPYC 9755).", "r²SCAN single points in our DFT code, with a search for lower electronic states and Berry phases (95 atoms): 2,728 s on 8 vCPUs (AMD EPYC 9755).", "PBEsol single points in our DFT code, with a search for lower electronic states and Berry phases (95 atoms): 715 s on 8 vCPUs (AMD EPYC 9755).", "LDA single points in our DFT code, with a search for lower electronic states and Berry phases (95 atoms): 697 s on 8 vCPUs (AMD EPYC 9755).", "r²SCAN+rVV10 single points in our DFT code, with a search for lower electronic states (95 atoms): 228 s on 8 vCPUs (AMD EPYC 9755)."]}